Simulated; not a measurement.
{"formula": "RaMg2As2", "space_group": "P-3m1", "property": "spin–orbit splittings at the band edges", "method": {"name": "r²SCAN with spin–orbit coupling", "program": "dft", "known_error": "In our tests on 11 semiconductors with no atom heavier than tellurium, r²SCAN's split-off energies were typically 5% under the measured ones (in Carrier and Wei, arXiv:cond-mat/0403409), while its gaps are usually too narrow, and its spin splittings have had only one test against measurement (Sakano et al., arXiv:1205.3005)."}, "notes": ["The bands, and so the gap, were made self-consistent with spin–orbit coupling, with no atom moved.", "The crystal has an inversion, which with time reversal keeps every level twofold, so no band's spins are split.", "The remaining notes are on the crystal's structure and ground state.", "Nearly all the compounds of Ra from which the hull is built are copies of like elements' compounds, so a missing competing phase is likelier than usual.", "The gap in r²SCAN+rVV10 is typically 20 to 30% too narrow, by our tests."], "values": {"r²SCAN_gap_without_the_coupling_eV": 1.48, "r²SCAN_gap_with_the_coupling_eV": 1.39, "valence_top_at": "Γ", "conduction_bottom_at": "M", "valence_split_off_energy_eV": 0.34, "valence_spin_splitting_meV": 0, "valence_spin_splitting_coefficient_α_eV_Å": 0, "conduction_spin_splitting_meV": 0, "conduction_spin_splitting_coefficient_α_eV_Å": 0}, "structure": {"cell": {"a": 4.503, "c": 7.931}, "sites": [["Ra", "1a", 0, 0, 0], ["Mg", "2d", "1/3", "2/3", 0.3805], ["As", "2d", "1/3", "2/3", 0.72]], "relaxed_in": "r²SCAN+rVV10", "starting_structure": "a guess, made by putting other elements into another crystal's structure, with its cell estimated from like compounds, by learned potentials and a fit to DFT's volumes"}, "ground_state": {"method": "r²SCAN+rVV10", "program": "dft", "energy_above_hull_meV_per_atom": 0, "magnetic_order": "none"}, "notes_on_the_results": {"notes": ["Without the coupling, the valence edge at Γ has three levels within 79 meV. With it, the second pair of levels there lies 23 meV lower than the first, and the third 358 meV lower. That fits one threefold level which the crystal field has split, with a split-off energy of 340 meV, though the levels' orbitals weren't examined.", "Without the coupling, the conduction edge isn't a threefold level that lies clear of the other bands, so it gets no split-off energy."]}, "run_times": {"this_property": ["r²SCAN single point, 2 runs (5 atoms): 2 s (75 k-points) and 10 s (320 k-points) on 4 vCPUs.", "r²SCAN single point with band energies, 2 runs (5 atoms, 75 k-points): 4 s (bands at 21 k-points) and 11 s (bands at 68 k-points) on 4 vCPUs.", "r²SCAN+SOC single point with band energies (5 atoms, 75 k-points, with a search for the band edges over many further k-points): 19 s on 16 vCPUs (AMD EPYC).", "Together these used 6.9 vCPU-minutes."]}}